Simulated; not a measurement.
{"formula": "InPSe2S2", "space_group": "C2", "property": "refractive index and optical absorption", "method": {"name": "r²SCAN+rVV10 by independent particles, moved to HSE06's gap, without excitons, local fields, phonons or spin–orbit coupling", "program": "dft", "known_error": "In our tests on 54 crystals with direct gaps over 1.2 eV, it missed the refractive index measured below the gap by 3% on average, while Abbe numbers were about a quarter too high, and absorption near the edge was often only half the measured."}, "notes": ["The onsets share the error of HSE06's gap. In our tests on 150 semiconductors to which it gave 1 to 4 eV, HSE06 missed the measured gap by 0.3 eV on average, and was up to about 1 eV too narrow in ionic ones.", "Coordinates of k are in the reciprocal axes of the conventional cell.", "The remaining notes are on the crystal's structure and ground state.", "The gap in r²SCAN+rVV10 is typically 20 to 30% too narrow, by our tests."], "values": {"refractive_index_at_long_wavelengths": 2.48, "electronic_permittivity": 6.15, "refractive_index_at_589_nm": 2.65, "refractive_index_at_589_nm_by_polarisation": {"along b": 2.61, "nearly perpendicular to the bc plane": 2.63, "at 9° from c": 2.7}, "birefringence_at_long_wavelengths": 0.099, "birefringence_at_589_nm": 0.092, "abbe_number": 11, "onset_of_direct_absorption_at_1_per_μm_eV": 3.18, "onset_above_band_gap_eV": 0.44, "onset_of_direct_absorption_at_10_per_μm_eV": 3.52, "direct_absorption_at_589_nm_per_μm": 0, "efficiency_of_an_ideal_solar_cell_0.5_μm_thick_by_direct_absorption_percent": 2.8}, "structure": {"cell": {"a": 8.134, "b": 9.265, "c": 5.73, "beta": 133.88}, "sites": [["In", "2a", 0, 0, 0], ["P", "2b", 0, 0.2454, 0.5], ["Se", "4c", 0.1996, 0.3735, 0.4427], ["S", "4c", 0.2303, 0.1308, 0.9217]], "relaxed_in": "r²SCAN+rVV10", "starting_structure": "a calculated one from the Open Quantum Materials Database"}, "ground_state": {"method": "r²SCAN+rVV10", "program": "dft", "energy_above_hull_meV_per_atom": 26, "magnetic_order": "none"}, "notes_on_the_results": {"notes": ["Every transition is moved up by 0.61 eV, which makes the least direct gap 3.04 eV, as in HSE06. The band gap in HSE06 is 2.74 eV, and without phonons nothing is absorbed between the two.", "The transition across r²SCAN+rVV10's least direct gap, at the zone-boundary point k = (0, 0, 0.5), is allowed: its Kane energy 2|p|²/m is 1.11 eV, as a mean over polarisations.", "Some polarisation reaches 1 per μm at 3.07 eV, and at 3.43 eV all of them do, a spread of 0.36 eV. The first polarisation lies along b and the last at 28° from a, 90° apart.", "Up to 10 eV, the mean ε₂, smoothed by 0.1 eV, has peaks of 6.6 at 4.0 eV, 10 at 5.1 eV and 6.6 at 8.5 eV.", "Sunlight (AM1.5G) offers 3.6 mA/cm² above the band gap of 2.74 eV, of which a film 500 nm thick on a mirror, with no reflection at its front, absorbs 1.2 by direct transitions. With only the radiative loss of a perfect absorber with that gap, a film's efficiency would be 2.8%."]}, "run_times": {"this_property": ["HSE06 single point with band energies (6 atoms, 60 k-points, bands at 6 k-points): 19 s on 16 vCPUs (AMD EPYC).", "r²SCAN+rVV10 single point with independent-particle optics (6 atoms, 5×5×5 k-mesh, 60 bands, k·p interpolation between the k-points): 42 s on 4 vCPUs (AMD EPYC).", "r²SCAN+rVV10 single point with independent-particle optics (6 atoms, 5×5×5 k-mesh, 1 k-point for the optics, 12 empty bands): 28 s on 4 vCPUs (AMD EPYC).", "Together these used 9.7 vCPU-minutes."]}}